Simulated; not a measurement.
{"formula": "AgNb2O6", "space_group": "P2_1/c", "property": "electric field gradients and quadrupole couplings", "method": {"name": "r²SCAN", "program": "dft", "known_error": "In our tests on 74 crystals, none a known magnet or with a U, 83 quadrupole couplings lay typically 10% from the measured ones, but small ones can be far off, and in four salts with nearly degenerate d orbitals Fe's Mössbauer splittings were mostly 1.6 to 3 times too large."}, "notes": ["The gradients are for atoms at rest. Vzz is the tensor's principal value of largest size. A coupling is the size of eQVzz/h, for the isotope's tabulated quadrupole moment Q (Stone, IAEA, INDC(NDS)-0833, 2021). A site's number counts its element's sites in the structure's order.", "The gradients are those of the magnetic state, whose order, uneven filling of the orbitals or slight distortion can give a site a gradient or an asymmetry that the structure's symmetry forbids. Where it makes a site's atoms differ, the largest is given. An NQR line leaves out the hyperfine field of that order, which would split it.", "The remaining notes are on the crystal's structure and ground state.", "r²SCAN can choose the wrong magnetic order, or give one to a crystal that really has none."], "caution": "The crystal's structure or ground state is in some doubt; see the notes after the results.", "values": {"sites": {"Ag": {"Vzz_1e21_V_per_m2": -11.2, "asymmetry": 0.31}, "Nb": {"Vzz_1e21_V_per_m2": 4.63, "asymmetry": 0.68, "Vzz_axis": "at 90° to its shortest bond (to O)", "isotope": "93Nb", "quadrupole_coupling_size_MHz": 35.8, "highest_NQR_line_MHz": 5.74}, "O1": {"Vzz_1e21_V_per_m2": 6.91, "asymmetry": 0.74, "isotope": "17O", "quadrupole_coupling_size_MHz": 4.28, "highest_NQR_line_MHz": 1.18}, "O2": {"Vzz_1e21_V_per_m2": 6.24, "asymmetry": 0.27, "isotope": "17O", "quadrupole_coupling_size_MHz": 3.86, "highest_NQR_line_MHz": 1.14}, "O3": {"Vzz_1e21_V_per_m2": -2.88, "asymmetry": 0.04, "isotope": "17O", "quadrupole_coupling_size_MHz": 1.78, "highest_NQR_line_MHz": 0.534}}}, "structure": {"cell": {"a": 4.847, "b": 4.867, "c": 10.472, "beta": 115.19}, "sites": [["Ag", "2a", 0, 0, 0], ["Nb", "4e", 0.3241, -0.0117, 0.33], ["O", "4e", 0.028, 0.1841, 0.8182], ["O", "4e", 0.3171, 0.6793, 0.9968], ["O", "4e", 0.4125, 0.2545, 0.7004]], "relaxed_in": "r²SCAN", "starting_structure": "a calculated one from the Open Quantum Materials Database"}, "ground_state": {"method": "r²SCAN", "program": "dft", "energy_above_hull_meV_per_atom": 53, "magnetic_order": "antiferromagnetic"}, "notes_on_the_results": {"notes": ["By Löwdin's projections, Nb's d orbitals hold 3.00 electrons, and dxy + dx²−y² − (dxz + dyz)/2 − dz² is +0.07, with z along the axis of Vzz. These counts move charge from anions to cations, so they compare only between sites with like neighbours, and to about 0.03 electron. A positive imbalance makes Vzz more positive, but uneven p orbitals, which aren't counted, often outweigh it.", "The remaining notes are on the crystal's structure and ground state.", "Without a U, the gap in r²SCAN of a compound with moments on an open d shell can be several times too narrow."]}, "run_times": {"this_property": ["r²SCAN single point with electric field gradients (36 atoms, 200 k-points, spin-polarised): 62 s on 16 vCPUs (Intel Xeon).", "r²SCAN single point (36 atoms, 200 k-points, spin-polarised): 57 s on 16 vCPUs (AMD EPYC).", "Together these used 32 vCPU-minutes."]}}